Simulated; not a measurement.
{"formula": "Ca2TaWO6", "space_group": "P2_1/c", "property": "electronic permittivity and Born charges", "method": {"name": "HSE06 perturbation theory, with the ions held, on the structure from r²SCAN+U (U = 3 eV on W), in its magnetic order and averaged over that order's domains", "program": "dft", "known_error": "In our tests of HSE06 on 15 magnetic insulators, beside four in which it gave no value or didn't finish, the electronic permittivity was typically 6% from the measured one, and no crystal's mean error was much over 10%, except in two compounds of Eu, whose values were 20 and 51% too high, but no tested crystal had a moment on a 4d or 5d metal."}, "notes": ["The indices and the reflectance, at normal incidence, hold well below the gap and above the vibrations, and the polarisability is by Clausius and Mossotti's relation. A single permittivity is a mean over directions, and the single index and the reflectance follow from the mean electronic permittivity. The principal indices are listed lowest first, and the birefringence is their spread.", "Tensors have x along a and y in the plane of a and b, and a Born tensor is that of the atom at its site's listed position, with a row for each direction of the field. An element's sites are numbered in the structure's order.", "The structure's stability wasn't tested in HSE06.", "The values leave out spin–orbit coupling.", "The remaining notes are on the crystal's structure and ground state.", "A non-collinear magnetic order, of which none was calculated, may be lower.", "The gap in r²SCAN+U may be too narrow, but a U on Mo or W can also open a gap in a crystal that is really a metal.", "The magnetic orders were compared without spin–orbit coupling, which is strong on W, and can change which is lowest.", "r²SCAN+U can choose the wrong magnetic order, or give one to a crystal that really has none."], "caution": "The crystal's structure or ground state is in some doubt; see the notes after the results.", "structure": {"cell": {"a": 5.483, "b": 5.69, "c": 9.558, "beta": 124.64}, "sites": [["Ca", "4e", 0.266, 0.0522, 0.7528], ["Ta", "2a", 0, 0, 0], ["W", "2d", 0.5, 0, 0.5], ["O", "4e", 0.1418, 0.0389, 0.2418], ["O", "4e", 0.2481, 0.7132, 0.0568], ["O", "4e", 0.3393, 0.1934, 0.0464]], "relaxed_in": "r²SCAN+U (U = 3 eV on W)", "starting_structure": "a calculated one from the Alexandria database"}, "values": {"electronic_permittivity": 5.56, "refractive_index": 2.36, "principal_refractive_indices": [2.299, 2.354, 2.416], "birefringence": 0.117, "reflectance_below_the_gap": 0.163, "electronic_polarisability_Å3_per_formula_unit": 17.7, "electronic_permittivity_tensor": [[5.54, 0, 0.03], [0, 5.84, 0], [0.03, 0, 5.29]], "born_charges_e": [{"site": "Ca", "mean": 2.54, "tensor": [[2.58, -0.1, 0.01], [-0.19, 2.53, 0.09], [-0.03, 0, 2.49]]}, {"site": "Ta", "mean": 7.56, "tensor": [[7.63, -0.86, 1.33], [0.82, 7.64, 0.04], [-1.05, 0.51, 7.41]]}, {"site": "W", "mean": 2.84, "tensor": [[2.74, 0.06, 0.2], [-0.13, 2.89, -0.14], [-0.05, -0.02, 2.89]]}, {"site": "O1", "mean": -2.58, "tensor": [[-1.76, 0, 0.07], [-0.12, -1.5, -0.15], [0.57, -0.3, -4.49]]}, {"site": "O2", "mean": -2.57, "tensor": [[-2.72, 1.68, -0.4], [1.28, -3.41, 0.51], [0.01, 0.22, -1.59]]}, {"site": "O3", "mean": -2.58, "tensor": [[-3.29, -1.18, -0.45], [-1.68, -2.89, -0.26], [0, 0.05, -1.57]]}]}, "ground_state": {"method": "r²SCAN+U", "program": "dft", "energy_above_hull_meV_per_atom": 65, "magnetic_order": "antiferromagnetic"}, "notes_on_the_results": {"notes": ["The remaining notes are on the crystal's structure and ground state.", "The lowest calculated mixture of competing phases rests on the fitted energy of W, with which that metal's compounds are usually off by 0.1 eV for each of its atoms, and seldom by over 0.3. Alloys and other metal-rich compounds of W are left out in r²SCAN+U, and one of them might lower the mixture.", "In rougher runs, whose k-points may differ, another magnetic order lies only 1.1 meV per W above the one that is given, and has a gap in r²SCAN+U that is about 0.3 eV narrower.", "The ground state's band edges weren't searched for again with spin–orbit coupling, so its gap with that may be too wide."]}, "run_times": {"this_property": ["HSE06 single point (40 atoms, 12 k-points, spin-polarised): 2.0 min on 16 vCPUs (Intel Xeon).", "HSE06 DFPT permittivity and Born charges with their ground state (40 atoms, 12 k-points, further k-points of its own for the field's response, spin-polarised): 20 min on 32 vCPUs (AMD EPYC).", "Together these used 11 vCPU-hours."]}}